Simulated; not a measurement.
{"formula": "LaAgMo2O8", "space_group": "I-4", "property": "Seebeck coefficient against doping and temperature", "of": {"carriers": "holes"}, "method": {"name": "Boltzmann equation at a constant relaxation time, on r²SCAN's bands with spin–orbit coupling", "program": "The DFT code and BoltzTraP2 26.3.1", "known_error": "In our only tests with gaps over 1 eV in r²SCAN, on three oxides and TiCoSb, whose gaps reach 2.2 eV, it fell short of all 14 measured coefficients, typically by a third."}, "notes": ["BoltzTraP2 interpolated the bands from 91 k-points that symmetry leaves distinct, and misses further points near the edges by about 2 meV.", "Each mass is that of one parabolic band with as many holes and the same conductivity or Seebeck coefficient.", "The values without an axis are for grains of all orientations side by side.", "While one sign of carrier conducts, the coefficient depends on how the relaxation time changes with energy, and not on its length. The second set of values has scattering in proportion to the density of states, which in doped crystals missed measurements by more, nearly always falling short, and sometimes had the wrong sign.", "Doping only moves the Fermi level in the static crystal's bands, which is crude at 10²¹ per cm³. Phonon drag and polarons are left out, and whether the crystal can be so doped or so heated isn't calculated.", "The remaining notes are on the crystal's structure and ground state.", "r²SCAN puts Cu's and Ag's filled d levels too high, so such a compound's gap is typically 0.8 to 1.5 eV too narrow, and can close."], "caution": "Some of these results are doubtful; see the notes after them.", "values": {"net_doping_per_cm3": [1e+18, 1e+19, 1e+20, 1e+21], "seebeck_coefficient_microvolt_per_K": {"300 K": [753, 555, 357, 163], "600 K": [821, 623, 424, 228], "900 K": [859, 661, 463, 265]}, "seebeck_coefficient_with_scattering_by_density_of_states_microvolt_per_K": {"300 K": [713, 514, 317, 131], "600 K": [790, 592, 394, 199], "900 K": [835, 637, 438, 242]}, "seebeck_coefficient_by_axis_microvolt_per_K": {"a": {"300 K": [768, 570, 372, 175], "600 K": [828, 629, 431, 233], "900 K": [862, 664, 466, 268]}, "c": {"300 K": [704, 506, 308, 111], "600 K": [790, 591, 393, 202], "900 K": [843, 645, 447, 253]}}, "conductivity_over_relaxation_time_1e18_per_ohm_m_s": {"300 K": [0.0024, 0.024, 0.24, 2.2], "600 K": [0.0017, 0.017, 0.16, 1.5], "900 K": [0.0013, 0.013, 0.13, 1.2]}, "conductivity_over_relaxation_time_by_axis_1e18_per_ohm_m_s": {"a": {"300 K": [0.0028, 0.028, 0.28, 2.6], "600 K": [0.0021, 0.021, 0.21, 1.9], "900 K": [0.0016, 0.016, 0.16, 1.5]}, "c": {"300 K": [0.0017, 0.017, 0.17, 1.2], "600 K": [0.00084, 0.0084, 0.083, 0.72], "900 K": [0.00057, 0.0057, 0.057, 0.53]}}, "fermi_level_below_the_valence_band_top_eV": {"300 K": [-0.17, -0.11, -0.05, 0.02], "600 K": [-0.4, -0.28, -0.16, -0.03], "900 K": [-0.64, -0.47, -0.29, -0.1]}, "conductivity_mass_in_electron_masses": {"300 K": [12, 12, 12, 13], "600 K": [17, 17, 17, 18], "900 K": [22, 22, 22, 24]}, "seebeck_mass_in_electron_masses": {"300 K": [7.5, 7.5, 7.4, 6.9], "600 K": [6.3, 6.3, 6.3, 6.1], "900 K": [5.7, 5.7, 5.7, 5.5]}, "highest_power_factor_over_relaxation_time_1e10_W_per_m_K2_s": {"300 K": 5.8, "600 K": 8.0, "900 K": 8.4}, "doping_at_that_power_factor_per_cm3": {"300 K": 8e+20, "600 K": 1e+21, "900 K": 1e+21}, "seebeck_coefficient_at_that_power_factor_microvolt_per_K": {"300 K": 182, "600 K": 228, "900 K": 265}, "gap_of_these_bands_eV": 2.68}, "structure": {"cell": {"a": 5.372, "c": 11.588}, "sites": [["Ag", "2a", 0, 0, 0], ["La", "2c", 0, 0.5, 0.25], ["Mo", "2b", 0, 0, 0.5], ["Mo", "2d", 0, 0.5, 0.75], ["O", "8g", 0.1407, 0.2336, 0.4133], ["O", "8g", 0.1482, 0.7372, 0.832]], "relaxed_in": "r²SCAN", "starting_structure": "a calculated one from the Alexandria database"}, "ground_state": {"method": "r²SCAN", "program": "dft", "energy_above_hull_meV_per_atom": 0, "magnetic_order": "none"}, "notes_on_the_results": {"notes": ["The holes are so heavy that they may hop rather than move in bands, which the calculation assumes.", "The bands have a gap of 2.68 eV, against a gap of 2.82 eV without spin–orbit coupling. r²SCAN puts empty f bands too low and filled ones too high, so these results would be unreliable if the narrow f bands of La lay near a band edge, which this calculation doesn't tell.", "Within 0.3 eV of their top, the valence bands have maxima at a point near k = (0.08, 0.14, 1) (one valley, in one spin–orbit branch), at the zone-boundary point k = (0, 0, 1) (one valley, in one spin–orbit branch, 0.02 eV lower), at a point near k = (0.01, 0.18, 1) (one valley, in one spin–orbit branch, 0.15 eV lower), at a point near k = (0.1, 0.11, 0.99) (4 valleys, in one spin–orbit branch, 0.17 eV lower) and further off at other points. Here k is in the reciprocal axes of the conventional cell. Valleys with a barrier of under 15 meV between them count as one. Where the coupling parts the spins, a valley that is named for a point may lie beside it.", "The highest power factor is sought among the dopings of 10¹⁷ to 10²¹ per cm³ that give the coefficient the carriers' own sign, and leave the Fermi level within 0.5 eV of the gap. At 600 and 900 K it is still rising at one of those limits."]}, "run_times": {"this_property": ["r²SCAN+SOC single point with band energies, 2 runs (12 atoms, 75 k-points): 11 s (bands at 39 k-points) and 18 s (bands at 84 k-points) on 16 vCPUs (AMD EPYC).", "BoltzTraP2, band interpolation and Boltzmann transport (12 atoms, 22 bands, 91 irreducible k-points): 8 s on 4 vCPUs (AMD EPYC).", "BoltzTraP2, band interpolation and search for valleys (12 atoms, 22 bands, 91 irreducible k-points): 2 s on 4 vCPUs (AMD EPYC).", "Together these used 8.4 vCPU-minutes."]}}